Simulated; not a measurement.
{"formula": "Na3Ce2HfS6", "space_group": "C2/m", "property": "magnetic ground state among collinear orders", "method": {"name": "r²SCAN", "program": "dft", "known_error": "On compounds of Ce, Yb and the actinides in our tests, it told rightly whether a magnet has a net moment or is an antiferromagnet in 29 of 41, and gave moments to 30 of 43 that have no magnetic order. Its competing phases and elements may have used any of our builds. Put on one zero, their energies agreed within 0.13 meV per atom in nine of ten, but about one magnetic run in fifty ended in another state."}, "notes": ["The moments are spins alone, and a site's is that within a sphere whose radius is about 0.4 of its atom's shortest bond.", "The values with spin–orbit coupling rest on a further run, with no atom moved and the spins started along c. All the others leave it out. A small change in Ce's spin doesn't show that the coupling matters little.", "r²SCAN leaves the 4f electron of trivalent Ce at the Fermi level, which can make an insulator a metal. A partly filled 4f shell has several states in r²SCAN, and a calculation can end in one that is up to 0.1 eV per atom above the lowest.", "r²SCAN can give a metal moments that are too large, or that the real one lacks, and can choose the wrong order.", "The moment on Ce is the spin alone, without the orbital moment, which opposes the spin and is usually larger."], "caution": "Some of these results are doubtful; see the notes after them.", "values": {"magnetic_order": "antiferromagnetic", "kind_of_order_is_decided_in_this_method": false, "net_moment_μB_per_formula_unit": 0.0, "site_moments_μB": {"Ce": [1.03, -1.03], "Hf": [0.06, -0.06]}, "with_spin_orbit": {"sizes_of_spin_moments_μB": {"Ce": 1.01}}, "without_it_on_the_same_k_points": {"sizes_of_spin_moments_μB": {"Ce": 1.03}}, "list_of_orders": [{"order": "spins opposed in half of the Ce–Ce pairs at 4.00 Å, all at 4.03 Å and 1/4 at 7.01 Å", "energy_meV_per_magnetic_atom": -48}, {"order": "the ground state's order (spins opposed in half of the Ce–Ce pairs at 4.00 Å, all at 4.03 Å and 3/4 at 7.01 Å)", "energy_meV_per_magnetic_atom": -48}, {"order": "spins opposed in half of the Ce–Ce pairs at 4.00 Å, none at 4.03 Å and 1/4 at 7.01 Å", "energy_meV_per_magnetic_atom": -44}, {"order": "spins opposed in half of the Ce–Ce pairs at 4.00 Å, none at 4.03 Å and 3/4 at 7.01 Å", "energy_meV_per_magnetic_atom": -44}, {"order": "spins opposed in all of the Ce–Ce pairs at 4.00 Å, all at 4.03 Å and half at 7.01 Å", "energy_meV_per_magnetic_atom": -44}, {"order": "parallel spins", "energy_meV_per_magnetic_atom": 0}]}, "structure": {"cell": {"a": 6.924, "b": 11.996, "c": 7.043, "beta": 109.31}, "sites": [["Na", "2a", 0, 0, 0], ["Na", "4g", 0, 0.3327, 0], ["Ce", "4h", 0, 0.167, 0.5], ["Hf", "2d", 0, 0.5, 0.5], ["S", "4i", 0.2712, 0, 0.7278], ["S", "8j", 0.2306, 0.3474, 0.732]], "relaxed_in": "r²SCAN", "starting_structure": "a calculated one from the Alexandria database"}, "ground_state": {"method": "r²SCAN", "program": "dft", "energy_above_hull_meV_per_atom": 50}, "notes_on_the_results": {"notes": ["By their coarse meshes of k-points, the list's energies can be several meV off.", "The magnetic order is undecided, since the states that were compared may fill their orbitals differently. The values are for the one that ends lowest. Spins are opposed in 2/3 of the Ce–Ce pairs at 4.00 Å. The spins form (1 1 −1) layers 1.7 to 3.4 Å apart, two up and two down.", "This is the lowest state found from 14 collinear starts. The list's distances and energies, per Ce, are from rougher runs with fewer k-points, on the structure relaxed from parallel spins. With the two compared states relaxed and with the full k-points, this state lies 48 meV per Ce below parallel spins. The order that is lowest in the list ends 0.4 meV per Ce above this one. The list leaves out further states, from −0.4 up.", "In our runs on such 4f spins, the parallel order and the best opposed one mostly lie within a few meV, so a difference this large probably comes from another filling of the 4f orbitals. So the order is in doubt."]}}